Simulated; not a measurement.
{"formula": "Gd4CCl6", "space_group": "Pbam", "property": "altermagnetism and spin splitting", "method": {"name": "r²SCAN+rVV10", "program": "The DFT code and BoltzTraP2 26.3.1", "known_error": "Its classing of a given order agreed with a second analysis for all 137 antiferromagnets in our tests, and r²SCAN overstated the largest splitting by 40% in the one metal that we set against photoemission (Yang et al., arXiv:2405.12575)."}, "notes": ["These values belong to the calculated collinear order, which may well not be the real one, and another order would have others.", "The remaining notes are on the crystal's structure and ground state.", "Without a U, r²SCAN+rVV10 can turn an insulating oxide or halide with moments into a metal."], "caution": "Some of these results are doubtful; see the notes after them.", "values": {"is_altermagnet": true, "largest_spin_moment_within_a_sphere_μB": 7.07, "wave_type": "d", "mean_splitting_in_the_top_1_eV_of_filled_states_eV": 0.002, "mean_splitting_in_the_bottom_1_eV_of_empty_states_eV": 0.002, "largest_splitting_in_those_filled_states_eV": 0.018, "largest_spin_polarisation_of_a_current_percent": 8, "is_clearly_below_other_sorts_of_order": false, "best_other_order_less_best_altermagnet_meV_per_magnetic_atom": 0.7}, "structure": {"cell": {"a": 12.32, "b": 13.017, "c": 3.798}, "sites": [["Gd", "4g", 0.1197, 0.1526, 0], ["Gd", "4h", 0.1105, 0.9223, 0.5], ["C", "2a", 0, 0, 0], ["Cl", "4g", 0.2481, 0.8309, 0], ["Cl", "4h", 0.0047, 0.2606, 0.5], ["Cl", "4h", 0.2379, 0.58, 0.5]], "relaxed_in": "r²SCAN+rVV10", "starting_structure": "a guess, made by putting other elements into another crystal's structure, and relaxing or resizing it with learned potentials"}, "ground_state": {"method": "r²SCAN+rVV10", "program": "dft", "energy_above_hull_meV_per_atom": 9, "magnetic_order": "antiferromagnetic", "kind_of_order_is_decided_in_this_method": false}, "notes_on_the_results": {"notes": ["In the calculated order, spins are parallel out to 5.09 Å, and opposed in all of the Gd1–Gd2 pairs at 5.19 Å and in none of the Gd1–Gd1 pairs at 6.24 Å. An element's sites are numbered as they come in the structure. The real crystal's pattern can be another.", "It is an altermagnet, of d-wave type. No translation or inversion takes one spin's atoms to the other's, but a twofold screw rotation does. So the two spins' bands are split, with a sign that changes across two surfaces through Γ. Of the orders that were searched, the best that isn't an altermagnet lies within 4 meV per Gd of it, which is too close to rank. An order that alternates from cell to cell is no altermagnet. For each of the 7 distinct ways to double the cell, the one that is most like this order was also run, with no atom moved from this order's own relaxed structure. The lowest of those, which alternates across the (100) planes, lies within 4 meV per Gd of it, which is too close to rank. The energy that is given for the best other order counts the lowest of the doubled cells too.", "The splittings leave out spin–orbit coupling, and are between each band and the same band of the other spin at its k-point. A mean splitting is over a mesh of 251 k-points that is skewed to keep off the planes where symmetry allows no splitting. The largest splitting found in the top 1 eV of the filled states is 0.018 eV, between −0.19 and −0.18 eV from the Fermi level, at a point near k = (0.25, 0.25, 0). Bands are paired in order of energy, which understates a splitting where they cross. By BoltzTraP2, at 300 K and with one relaxation time for both spins, a current is polarised by up to 8%, one way roughly along [3 2 0] and the other way roughly along [3 −2 0]. Here k is in the reciprocal axes of the conventional cell.", "The remaining notes are on the crystal's structure and ground state.", "The magnetic order is undecided, since the lowest states are too close to rank with confidence.", "r²SCAN+rVV10 can choose the wrong magnetic order in a metal."]}, "run_times": {"this_property": ["r²SCAN+rVV10 single point with band energies (22 atoms, 162 k-points, bands at 125 k-points, spin-polarised): 2.4 min on 16 vCPUs (Intel Xeon).", "BoltzTraP2, band interpolation and Boltzmann transport for one spin (22 atoms, 5 bands, 108 irreducible k-points): 3 s on 16 vCPUs (AMD EPYC).", "r²SCAN+rVV10 single point, 8 runs (spin-polarised): from 53 s (22 atoms, 96 k-points) to 2.5 min (44 atoms, 48 k-points) on 16 vCPUs (Intel Xeon), summing to 15 min.", "Together these used 4.5 vCPU-hours."]}}